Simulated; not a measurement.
{"formula": "C30H30Gd2N2O16", "space_group": "P-1", "property": "band gap", "method": {"name": "HSE06, without phonons or spin–orbit coupling", "program": "dft", "known_error": "In our tests on crystals other than halides to which it gave 4 to 6 eV, HSE06 missed 14 measured band gaps by 0.4 eV on average, nearly always too narrow, and 28 edges of absorption by as much, either way."}, "notes": ["HSE06 with spin–orbit coupling isn't set up here for magnets.", "Coordinates of k are in the reciprocal axes of the conventional cell.", "The remaining notes are on the crystal's structure and ground state.", "r²SCAN+rVV10 can choose the wrong magnetic order, or give one to a crystal that really has none."], "caution": "The crystal's structure or ground state is in some doubt; see the notes after the results.", "values": {"band_gap_eV": 4.42, "gap_type": "direct", "valence_top_at": "zone-boundary point k = (0.5, 0, 0.5)", "conduction_bottom_at": "zone-boundary point k = (0.5, 0, 0.5)", "least_direct_gap_eV": 4.42, "band_gap_with_spin_orbit_eV": null}, "structure": {"cell": {"a": 8.661, "b": 10.228, "c": 10.666, "alpha": 62.43, "beta": 70.75, "gamma": 82.2}, "sites": [["N", "2i", 0.1371, 0.2311, 0.2807], ["H", "2i", 0.1028, 0.8494, 0.6139], ["H", "2i", 0.0447, 0.3192, 0.8995], ["H", "2i", 0.0072, 0.129, 0.5092], ["H", "2i", 0.0607, 0.6947, 0.5939], ["H", "2i", 0.0757, 0.4054, 0.6161], ["H", "2i", 0.0738, 0.1427, 0.1619], ["H", "2i", 0.1341, 0.1522, 0.7313], ["H", "2i", 0.2273, 0.4108, 0.6675], ["H", "2i", 0.2855, 0.1812, 0.1096], ["H", "2i", 0.2385, 0.6354, 0.9681], ["H", "2i", 0.2885, 0.9563, 0.8874], ["H", "2i", 0.1938, 0.0256, 0.2773], ["H", "2i", 0.3524, 0.3507, 0.156], ["H", "2i", 0.4665, 0.742, 0.6974], ["H", "2i", 0.5221, 0.9457, 0.7446], ["Gd", "2i", 0.3688, 0.5648, 0.3433], ["C", "2i", -0.014, 0.2021, 0.4028], ["C", "2i", 0.0229, 0.3991, 0.9429], ["C", "2i", 0.0761, 0.0852, 0.8488], ["C", "2i", 0.0868, 0.8904, 0.0861], ["C", "2i", 0.1336, 0.5776, 0.9815], ["C", "2i", 0.1563, 0.4758, 0.9244], ["C", "2i", 0.1621, 0.9764, 0.935], ["C", "2i", 0.1797, 0.7693, 0.1751], ["C", "2i", 0.1744, 0.1398, 0.2034], ["C", "2i", 0.2425, 0.3316, 0.2512], ["C", "2i", 0.3237, 0.4461, 0.8466], ["C", "2i", 0.4395, 0.7669, 0.4411], ["C", "2i", 0.483, 0.8548, 0.6112], ["C", "2i", 0.4718, 0.8863, 0.4726], ["C", "2i", 0.5121, 0.9681, 0.6379], ["O", "2i", 0.1097, 0.6889, 0.3124], ["O", "2i", 0.1799, 0.4566, 0.5848], ["O", "2i", 0.2191, 0.4009, 0.3258], ["O", "2i", 0.3255, 0.7477, 0.1131], ["O", "2i", 0.3419, 0.3624, 0.7839], ["O", "2i", 0.3755, 0.8008, 0.3405], ["O", "2i", 0.4455, 0.5047, 0.8422], ["O", "2i", 0.4752, 0.6337, 0.5156]], "relaxed_in": "r²SCAN+rVV10", "starting_structure": "a measured one from the Crystallography Open Database"}, "ground_state": {"method": "r²SCAN+rVV10", "program": "dft", "energy_above_hull_meV_per_atom": 147, "band_gap_eV": 3.47, "magnetic_order": "ferromagnetic", "kind_of_order_is_decided_in_this_method": false}, "notes_on_the_results": {"notes": ["Both edges belong to the minority spin.", "The remaining notes are on the crystal's structure and ground state.", "Its volume ends 6% smaller than in the measured structure from which it began.", "The magnetic order is undecided, since the lowest states are too close to rank with confidence."]}, "run_times": {"this_property": ["HSE06 single point with band energies (80 atoms, 8 k-points, bands at 4 k-points, spin-polarised): 79 s on 32 vCPUs (AMD EPYC)."]}}